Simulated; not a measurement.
{"formula": "C6H16Br4N2Pb", "space_group": "P2_1/c", "property": "Bader charges", "method": {"name": "r²SCAN+rVV10, with Bader's analysis of the density", "program": "our DFT code", "known_error": "In our tests on over 100 crystals, our DFT code's and VASP's mean charges of an element differed by 0.01 e in the median, and by about 0.3 e at most, in perchlorates, where our DFT code's match a calculation with all the electrons."}, "notes": ["Sites are numbered by element in the order of the structure's list, and are given only where an element's atoms differ by 0.05 e or more.", "A Bader charge is not an oxidation state: in a salt it's usually smaller, and in an alloy it also counts how the atoms share the space.", "Our own script averages the atoms' charges, and gives any maximum of the density on a bond between two like atoms of a non-metal or metalloid to those atoms.", "The values leave out spin–orbit coupling.", "The remaining notes are on the crystal's structure and ground state.", "Without spin–orbit coupling, the gap in r²SCAN+rVV10 of a halide of Tl or Pb is typically about 10% too narrow.", "With spin–orbit coupling a gap in r²SCAN+rVV10 is usually too narrow, so it needn't be nearer the real one than the gap without."], "values": {"mean_charges_e": {"N": -1.14, "H": 0.22, "Pb": 1.19, "C": 0.04, "Br": -0.68}, "charges_of_unlike_sites_e": {"H1": 0.47, "H2": 0.47, "H3": 0.47, "H4": 0.1, "H5": 0.08, "H6": 0.06, "H7": 0.05, "H8": 0.07, "C1": 0.26, "C2": -0.06, "C3": -0.07}, "mean_basin_volumes_Å3": {"N": 12.8, "H": 5.6, "Pb": 24.7, "C": 10.5, "Br": 41.9}}, "structure": {"cell": {"a": 12.069, "b": 7.738, "c": 8.389, "beta": 105.53}, "sites": [["N", "4e", 0.2146, 0.0053, 0.6688], ["H", "4e", 0.1426, 0.5479, 0.0897], ["H", "4e", 0.2023, 0.4792, 0.2853], ["H", "4e", 0.2245, 0.1288, 0.6259], ["H", "4e", 0.3055, 0.732, 0.2195], ["H", "4e", 0.3503, 0.0245, 0.4593], ["H", "4e", 0.4185, 0.6864, 0.0113], ["H", "4e", 0.4297, 0.1235, 0.7529], ["H", "4e", 0.5022, 0.5836, 0.3087], ["Pb", "2a", 0, 0, 0], ["C", "4e", 0.3164, 0.6021, 0.1785], ["C", "4e", 0.3817, 0.5731, 0.0531], ["C", "4e", 0.4305, 0.5143, 0.2295], ["Br", "4e", 0.0513, 0.6837, 0.827], ["Br", "4e", 0.2512, 0.0879, 0.0683]], "relaxed_in": "r²SCAN+rVV10", "starting_structure": "a measured one from the Crystallography Open Database"}, "ground_state": {"method": "r²SCAN+rVV10", "program": "our DFT code", "energy_above_hull_meV_per_atom": 137, "magnetic_order": "none"}, "run_times": {"this_property": ["Our DFT code, r²SCAN+rVV10 single point with Bader charges (58 atoms, 60 k-points): 25 s on 16 vCPUs (AMD EPYC)."]}}